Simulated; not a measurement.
{"formula": "PtSi3P2", "space_group": "P1", "property": "electric field gradients and quadrupole couplings", "method": {"name": "r²SCAN", "program": "dft", "known_error": "In our tests on 74 crystals, 83 quadrupole couplings of various elements lay typically 10% from the measured ones, and within 25% four times in five, though small ones can be far off."}, "notes": ["The gradients are for atoms at rest. Vzz is the tensor's principal value of largest size. A site's number counts its element's sites in the structure's order.", "Spin–orbit coupling is left out, which can move the gradients at and beside Pt. In our tests it moved some heavy elements' by next to nothing, and Bi's in Bi₂Se₃ by over half."], "caution": "Some of these results are doubtful; see the notes after them.", "structure": {"cell": {"a": 4.867, "b": 5.502, "c": 8.104, "alpha": 91.51, "beta": 93.48, "gamma": 108.03}, "sites": [["Pt", "1a", 0, 0, 0], ["Pt", "1a", 0.1471, 0.283, 0.442], ["Si", "1a", 0.2045, 0.7375, 0.8379], ["Si", "1a", 0.3245, 0.0389, 0.2457], ["Si", "1a", 0.5012, 0.3093, 0.6743], ["Si", "1a", 0.7083, 0.6156, 0.1107], ["Si", "1a", 0.8134, 0.2471, 0.1961], ["Si", "1a", 0.8156, 0.8932, 0.5152], ["P", "1a", 0.339, 0.403, 0.9204], ["P", "1a", 0.4431, 0.682, 0.3273], ["P", "1a", 0.6424, 0.9779, 0.7593], ["P", "1a", 0.9427, 0.5555, 0.6046]], "relaxed_in": "r²SCAN", "starting_structure": "a calculated one from the Materials Project"}, "values": {"sites": {"Pt1": {"Vzz_1e21_V_per_m2": null}, "Pt2": {"Vzz_1e21_V_per_m2": null}, "Si1": {"Vzz_1e21_V_per_m2": -4.28, "asymmetry": 0.23}, "Si2": {"Vzz_1e21_V_per_m2": 2.62, "asymmetry": 0.79}, "Si3": {"Vzz_1e21_V_per_m2": -3.91, "asymmetry": 0.31}, "Si4": {"Vzz_1e21_V_per_m2": -4.54, "asymmetry": 0.46}, "Si5": {"Vzz_1e21_V_per_m2": -0.54, "asymmetry": 0.33}, "Si6": {"Vzz_1e21_V_per_m2": -3.48, "asymmetry": 0.3}, "P1": {"Vzz_1e21_V_per_m2": 1.19, "asymmetry": 0.42, "Vzz_axis": "towards a neighbouring Si"}, "P2": {"Vzz_1e21_V_per_m2": -0.95, "asymmetry": 0.88, "Vzz_axis": "at 76° to its shortest bond (to Si)"}, "P3": {"Vzz_1e21_V_per_m2": 1.27, "asymmetry": 0.85, "Vzz_axis": "towards a neighbouring Si"}, "P4": {"Vzz_1e21_V_per_m2": 0.92, "asymmetry": 0.99}}}, "ground_state": {"method": "r²SCAN", "program": "dft", "energy_above_hull_meV_per_atom": 0, "magnetic_order": "none"}, "notes_on_the_results": {"notes": ["In 10²¹ V/m², Vzz comes out as −19.6 (asymmetry 0.41) at Pt1 and −15.3 (asymmetry 0.05) at Pt2. That isn't given as a value, since it's what is left of large parts that cancel, on which our codes have disagreed.", "By Löwdin's projections, P1's p orbital along the axis of Vzz holds 1.17 electrons, and the two across it 1.24 each on average; P2's p orbital along the axis of Vzz holds 1.25 electrons, and the two across it 1.19 each on average; P3's p orbital along the axis of Vzz holds 1.16 electrons, and the two across it 1.26 each on average. These counts move charge from anions to cations, so they compare only between sites with like neighbours, and to about 0.03 electron. So small an imbalance says little about the gradient.", "Where the asymmetry is near 1, Vzz's sign and axis say little.", "The remaining notes are on the crystal's structure and ground state.", "At its size, the gap in r²SCAN is typically 20 to 40% too narrow, by our tests, and can be under half the real one."]}, "run_times": {"this_property": ["r²SCAN single point with electric field gradients (12 atoms, 192 k-points): 6 s on 16 vCPUs (AMD EPYC).", "r²SCAN single point (12 atoms, 192 k-points): 7 s on 16 vCPUs (AMD EPYC).", "Together these used 3.5 vCPU-minutes."]}}